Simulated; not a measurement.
{"formula": "CsRbZnBr4", "space_group": "P2_1/m", "property": "refractive index and optical absorption", "method": {"name": "r²SCAN+rVV10 by independent particles, moved to HSE06's gap, without excitons, local fields, phonons or spin–orbit coupling", "program": "dft", "known_error": "In our tests on 54 crystals with direct gaps over 1.2 eV, it missed the refractive index measured below the gap by 3% on average, while Abbe numbers were about a quarter too high, and absorption near the edge was often only half the measured."}, "notes": ["The onsets rest on HSE06's gap, which is too narrow in such halides, and leave out excitons, which lower a real edge and so take back part of that error. In our tests on five, that gap lay from 1.5 eV under the measured edge of absorption to 0.3 above it.", "The remaining notes are on the crystal's structure and ground state.", "The gap of a halide in r²SCAN+rVV10 is typically 25 to 35% too narrow, by our tests."], "caution": "Some of these results are doubtful; see the notes after them.", "structure": {"cell": {"a": 6.861, "b": 7.497, "c": 10.276, "beta": 111.67}, "sites": [["Cs", "2e", 0.1644, 0.25, 0.4012], ["Rb", "2e", 0.3041, 0.25, 0.9699], ["Zn", "2e", 0.668, 0.25, 0.7789], ["Br", "2e", 0.8485, 0.25, 0.0323], ["Br", "2e", 0.9006, 0.25, 0.6545], ["Br", "4f", 0.4479, 0.5092, 0.722]], "relaxed_in": "r²SCAN+rVV10", "starting_structure": "a calculated one from the Alexandria database"}, "values": {"refractive_index_at_long_wavelengths": 1.74, "electronic_permittivity": 3.01, "refractive_index_at_589_nm": 1.77, "refractive_index_at_589_nm_by_polarisation": {"at 32° from a": 1.76, "along b": 1.77, "at 11° from c": 1.77}, "birefringence_at_long_wavelengths": 0.011, "birefringence_at_589_nm": 0.012, "abbe_number": 35, "onset_of_direct_absorption_at_1_per_μm_eV": 5.09, "onset_above_band_gap_eV": 0.08, "onset_of_direct_absorption_at_10_per_μm_eV": 5.78, "direct_absorption_at_589_nm_per_μm": 0, "efficiency_of_an_ideal_solar_cell_0.5_μm_thick_by_direct_absorption_percent": 0.0}, "ground_state": {"method": "r²SCAN+rVV10", "program": "dft", "energy_above_hull_meV_per_atom": 0, "magnetic_order": "none"}, "notes_on_the_results": {"notes": ["Every transition is moved up by 0.67 eV, which makes the least direct gap 5.00 eV, as in HSE06. That is also its band gap.", "The transition across r²SCAN+rVV10's least direct gap, at Γ, is allowed: its Kane energy 2|p|²/m is 2.45 eV, as a mean over polarisations.", "Some polarisation reaches 1 per μm at 5.02 eV, and at 5.40 eV all of them do, a spread of 0.38 eV. The first polarisation lies along b and the last at 10° from c, 90° apart.", "Up to 12 eV, the mean ε₂, smoothed by 0.1 eV, has peaks of 2.0 at 6.7 eV and 4.9 at 8.2 eV.", "Spin–orbit coupling, which is left out, narrows the band gap by 0.08 eV, and may move the onsets by as much."]}, "run_times": {"this_property": ["HSE06 single point with band energies (14 atoms, 12 k-points, bands at 7 k-points): 27 s on 16 vCPUs (Intel Xeon).", "r²SCAN+rVV10 single point with independent-particle optics (14 atoms, 36 k-points, 142 bands, k·p interpolation between the k-points): 1.9 min on 4 vCPUs (Intel Xeon).", "r²SCAN+rVV10 single point with independent-particle optics (14 atoms, 36 k-points, 1 k-point for the optics, 40 empty bands): 65 s on 4 vCPUs (Intel Xeon).", "Together these used 19 vCPU-minutes."]}}